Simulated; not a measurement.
{"formula": "SrCu2GeS4", "space_group": "P3_221", "property": "point defect", "of": {"defect": "Al on Ge's site"}, "method": {"name": "r²SCAN supercell at one k-point, searched from several starting structures in PBEsol, corrected for its size, and set against HSE06's band edges", "program": "VASP 6.6.1, with our DFT code for the band edges and the permittivity, and pydefect 0.10.1 for the correction", "known_error": "Twenty-four acceptors' levels were 0.26 eV from measured ones on average, and mostly too deep; formation energies were 0.5 eV off for Schottky and Frenkel pairs, nearly all in halides, and a like calculation of neutral oxygen vacancies was 0.8 eV off."}, "notes": ["Charges from +1 to −1 were calculated, in a supercell of 72 atoms whose images lie 10.6 Å apart. There, at one mean-value k-point, away from Γ, VASP relaxed nine defect structures with PBEsol, and then, with r²SCAN, the best at each charge that the defect held. A relaxation stops, often at its first step in the second functional, once it is predicted to gain under 4 meV more in the first or 8 meV in the second, and that gain is counted. One that runs out of steps may have up to 50 meV left. The size correction (after Kumagai and Oba) uses a static permittivity of 10.7 to 11.0 by axis.", "Only the nearest neighbours are listed, so longer bonds may be left out.", "The remaining notes are on the crystal's structure and ground state.", "r²SCAN puts Cu's and Ag's filled d levels too high, so such a compound's gap is typically 0.6 to 1.1 eV too narrow, and can close."], "values": {"host_band_gap_eV": 2.39, "stable_charges": [0, -1], "transition_levels": [{"charges": "0/-1", "above_valence_band_eV": 0.08, "below_conduction_band_eV": 2.31, "kind": "shallow acceptor"}], "formation_energy_with_fermi_level_at_valence_band_top_eV": {"+1": 1.46, "0": 1.01, "-1": 1.09}, "formation_energy_with_fermi_level_in_mid_gap_eV": -0.11, "growth_for_these_energies": {"favours_the_defect": "most", "chemical_potentials_from_elements_at_0_K_eV": {"Al": -2.29, "Ge": -0.21}, "in_equilibrium_with": ["elemental Cu", "solid SrS from the Materials Project", "solid SrAl₂S₄ from the Materials Project", "solid Cu₃GeS₄ from Alexandria"]}}, "structure": {"cell": {"a": 6.138, "c": 15.208}, "sites": [["Sr", "3a", 0.4454, 0, "2/3"], ["Cu", "6c", 0.0752, 0.4237, 0.5782], ["Ge", "3b", 0.2854, 0, "1/6"], ["S", "6c", 0.0371, 0.5277, 0.948], ["S", "6c", 0.1022, 0.7674, 0.5022]], "relaxed_in": "r²SCAN", "starting_structure": "a measured one from the Crystallography Open Database"}, "ground_state": {"method": "r²SCAN", "program": "our DFT code", "energy_above_hull_meV_per_atom": 0, "magnetic_order": "none"}, "notes_on_the_results": {"notes": ["Aligned by the mean electrostatic potential, HSE06's valence-band top lies 0.65 eV below r²SCAN's, and its conduction-band bottom 0.19 eV above r²SCAN's, whose gap is 1.54 eV with the supercell's settings. Unless it is said below, a deep level stays put while those edges move, so its depth changes by that edge's shift.", "The level (0/−1) is shallow: no deeper state of its hole was found by a search that began in PBEsol, and a hydrogen-like model with a calculated band mass of 0.72 free-electron masses binds it by roughly 0.081 eV. No positive state was found to be stable in the gap (though the crossing (+1/−1) lies only 0.19 eV inside the valence band).", "At a charge of −1, it has 4 S at 2.23 Å, where Ge had 4 S at 2.23 Å.", "At a charge of +1 it or the atoms near it can rearrange, but the best such structure that was found misses being stable by 0.46 eV where it comes nearest: it has 4 S at 2.16 to 2.28 Å, where Ge had 4 S at 2.23 Å, and lies 0.3 Å off the site, and 2 S atoms have moved 0.8 Å off their sites, and two S have formed a bond of 2.20 Å.", "With the Fermi level less than 1.30 eV below the conduction-band bottom its energy is below zero, so it would form until it had pushed the Fermi level back.", "The remaining notes are on the crystal's structure and ground state.", "The crystal's relaxation began in space group P3_2 with 24 atoms in the primitive cell, and ended within 0.03 Å of the higher symmetry of space group P3_221.", "An estimate puts this formula's other structure higher. It rests on a stored DFT result in ABINIT's r²SCAN, shifted by a fit to the scale of our DFT code's r²SCAN. Only the shift depends on a structure that a learned potential relaxed."]}, "run_times": {"this_property": ["Our DFT code, r²SCAN single point, 2 runs (24 atoms): 23 s (72 k-points) and 28 s (32 k-points) on 4 vCPUs.", "Our DFT code, HSE06 single point with band energies (24 atoms, 32 k-points, bands at 4 k-points): 4.4 min on 16 vCPUs (AMD EPYC).", "Our DFT code, r²SCAN single point with band energies (24 atoms, 50 k-points, bands at 4 k-points): 16 s on 16 vCPUs (AMD EPYC).", "Our DFT code, r²SCAN DFPT Γ-point phonons, permittivity and Born charges with their ground state (24 atoms, 36 k-points, further k-points of its own for the field's response): 4.0 min on 16 vCPUs (Intel Xeon).", "pydefect, finite-size charge corrections, 10 runs: 2 to 3 s each on 4 vCPUs, summing to 23 s.", "Its runs, timed or not, include those on the perfect crystal, and any on an element, but not those behind its hull of competing phases."]}}